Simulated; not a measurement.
{"formula": "Sr3Ga8Ti3O20", "space_group": "P-1", "property": "surface energy and band edges", "of": {"face": "(0 0 1)", "terminations": ["O, with Ga at 0.23 Å beneath it as cut", "SrGaO, with O at 0.23 Å beneath it as cut"]}, "method": {"name": "r²SCAN+U (U = 1.4 eV on Ti) on a slab", "program": "dft"}, "notes": ["The cut breaks 6.2 Sr–O (2.50 to 2.79 Å), 4.1 Ga–O (1.82 to 1.85 Å) and 2.1 Ti–O (2.03 Å) bonds per nm², for the two new faces together.", "The slab's two sides differ, so its energy and stress are their means, and any pair of numbers is in the order of the terminations.", "In the slab, the orbitals that have a U started from the crystal's own filling. The free atoms were slightly shaken. The outer ions' other fillings weren't searched, and one may lie lower.", "The slab is bare and stoichiometric. A learned potential (PET-OMat) chose its cut and starting positions, from which r²SCAN+U relaxed it, with its middle held.", "The remaining notes are on the crystal's structure and ground state.", "The crystal's structure is within 0.1 Å of space group C2/m.", "r²SCAN+U can choose the wrong magnetic order, or give one to a crystal that really has none.", "A U can give moments to a compound with one d electron that really has none, as it does the metal SrVO₃, and VO₂, whose ions really pair.", "With a U, an order of the d orbitals can distort a crystal far more than it really does."], "caution": "Some of these results are doubtful; see the notes after them.", "structure": {"cell": {"a": 5.132, "b": 9.773, "c": 9.831, "alpha": 73.65, "beta": 75.32, "gamma": 75.4}, "sites": [["Sr", "1a", 0, 0, 0], ["Sr", "2i", 0.2877, 0.7211, 0.7243], ["Ga", "2i", 0.1679, 0.5766, 0.1409], ["Ga", "2i", 0.1693, 0.1404, 0.5759], ["Ga", "2i", 0.3437, 0.0118, 0.2788], ["Ga", "2i", 0.3481, 0.2786, 0.0101], ["Ti", "1g", 0, 0.5, 0.5], ["Ti", "2i", 0.4932, 0.3651, 0.6353], ["O", "2i", 0.01, 0.7164, 0.997], ["O", "2i", 0.0144, 0.9956, 0.7155], ["O", "2i", 0.0954, 0.6943, 0.4563], ["O", "2i", 0.0985, 0.4612, 0.6951], ["O", "2i", 0.3543, 0.1245, 0.3956], ["O", "2i", 0.3554, 0.3958, 0.1235], ["O", "2i", 0.3893, 0.4371, 0.4297], ["O", "2i", 0.4211, 0.67, 0.1654], ["O", "2i", 0.4307, 0.1658, 0.6644], ["O", "2i", 0.4969, 0.9062, 0.9045]], "relaxed_in": "r²SCAN+U (U = 1.4 eV on Ti)", "starting_structure": "a calculated one from the Materials Project", "slab": {"atoms": 136, "thickness_A": 18.5, "surface_cell": {"a": 9.83, "b": 10.26, "gamma": 74.2}}}, "values": {"mean_surface_energy_J_per_m2": null, "ionisation_energy_eV": null, "electron_affinity_eV": null}, "ground_state": {"method": "r²SCAN+U", "program": "dft", "energy_above_hull_meV_per_atom": 48, "magnetic_order": "antiferromagnetic", "kind_of_order_is_decided_in_this_method": false}, "notes_on_the_results": {"notes": ["Those differ slightly, which adds to the error of any difference between the runs, and can by itself fail a check.", "The slab, or the cell that it's set against, may not have kept the crystal's state of spins and orbitals. So its figures are unreliable, and none is given as a value.", "The remaining notes are on the crystal's structure and ground state.", "The crystal's relaxation began in space group C2/m with 34 atoms in the primitive cell, and didn't keep that symmetry.", "Against the structure on which the magnetic orders were first compared, the lowest one's relaxation strains the crystal by up to 1.2% and shifts atoms by up to 0.11 Å."], "on_the_method": {"known_error": "None applies, since it gives no value."}}, "run_times": {"this_property": ["The learned potential PET-OMat, first guess at the structure, which DFT may not use (68 atoms): 18 s on 4 vCPUs (AMD EPYC).", "The learned potential PET-OMat, screening and relaxations of candidate slabs, 6 runs: from 9 s (at most 96 atoms) to 10 min (at most 200 atoms, 6 faces) on 16 vCPUs (AMD EPYC), summing to 22 min.", "r²SCAN+U single point, 2 runs (204 atoms, 9 k-points, spin-polarised, cell with vacuum): 2.0 to 2.3 h each on 32 vCPUs (Intel Xeon).", "r²SCAN+U single point, 18 runs (spin-polarised): from 65 s (68 atoms, 36 k-points) to 79 min (204 atoms, 9 k-points, cell with vacuum) on 16 vCPUs, summing to 6.5 h.", "r²SCAN+U single point, 8 runs (spin-polarised, cell with vacuum): from 26 min (136 atoms, 36 k-points) to 2.4 h (204 atoms, 36 k-points) on 32 vCPUs, summing to 10 h.", "r²SCAN+U relaxation in a fixed cell, 9 runs (spin-polarised): from 9.5 min (68 atoms, 36 k-points, 16 steps) to 88 min (136 atoms, 9 k-points, cell with vacuum, 11 steps) on 16 vCPUs, summing to 6.0 h.", "r²SCAN+U relaxation in a fixed cell, 4 runs (spin-polarised, cell with vacuum): from 12 min (136 atoms, 16 k-points, 2 steps) to 62 min (204 atoms, 9 k-points, 10 steps) on 32 vCPUs, summing to 2.5 h.", "r²SCAN+U single point with band energies, 4 runs (spin-polarised): from 39 s (68 atoms, 12 k-points, bands at 1 k-point) to 46 min (204 atoms, 9 k-points, bands at 14 k-points, cell with vacuum) on 16 vCPUs, summing to 81 min.", "r²SCAN+U single point, with its SCF unconverged, 3 runs (204 atoms, 9 k-points, spin-polarised, cell with vacuum): 2.2 to 5.0 h each on 32 vCPUs (Intel Xeon), summing to 9.5 h.", "r²SCAN+U single point, out of memory, 2 runs (204 atoms, 9 k-points, spin-polarised, cell with vacuum): 43 s each on 32 vCPUs (Intel Xeon).", "r²SCAN+U single point, unfinished (204 atoms, 30 k-points, spin-polarised, cell with vacuum): 2.1 h on 32 vCPUs (Intel Xeon).", "HSE06 single point with band energies (68 atoms, 8 k-points, bands at 3 k-points, spin-polarised): 2.9 min on 32 vCPUs (AMD EPYC).", "Together these used 1153 vCPU-hours.", "These runs were for 9 cuts of its faces together."]}}